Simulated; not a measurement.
{"material": "amorphous Al₀.₉Y₀.₁O₁.₅ on monolayer MoS₂", "family": "amorphous insulators on monolayer channels", "design": {"channel": "MoS2", "host": "Al", "guest": "Y", "share": 0.1, "nitrogen": 0}, "what": "one cell of amorphous Al₀.₉Y₀.₁O₁.₅", "formula": "Al43Y5O72", "method": "Quenched from the melt with the learned potential PET-MAD, which also gave the vibrations, and relaxed with its cell in r²SCAN (our DFT code). The gap with vibrations is from one snapshot, so its difference from the gap at rest is noisy. A gap is at Γ. It passes over one filled level for every 20 anions, and up to as many empty ones that are spread over fewer than ten atoms. Our DFT code is version 0.2.0, and VASP is version 6.6.1, in our patched build r10. PET-MAD gives forces in two ways, as the gradient of its energy and by a quicker direct prediction, which needn't agree with it. This cell was quenched with the gradient, and the glasses in the method's own check against measurements with the direct forces. The optical permittivity is from r²SCAN in VASP.", "check_against_measurements": {"summary": "This method failed its check, against 20 barriers for holes by photoemission on MoS₂ and WS₂ of one or more layers. A change of insulator was 1.31 eV off (root mean square), where 0.5 was allowed and predicting no change gives 1.28. The values were 1.0 eV off, and the worst, one each of TiO₂ and ZnO, 2.5 eV. Three changes of channel on silica were 0.95 eV off, against 0.57. Six conduction edges by internal photoemission were from 0.4 eV too low to 1.4 eV too high. These figures are from before hydrogen was tethered to the anions in the melt. The channel's gap, which the barrier for electrons subtracts, is unchecked, as are the density, the permittivity and the bonds.", "properties": {}}, "caveats": ["By our own rule, a cell is partly crystallised if its cations' strongest Bragg peak is over half a perfect crystal's. Glassy ones have 0.15 to 0.4 of it, and some lie between.", "The hybrid's gaps of these glasses can miss those of real films by about 2 eV either way. Silica's is 9.9 eV against a measured 8.9 (Afanas'ev and Stesmans, 2000)."], "quench_ps": 13.8, "partly_crystallised": false, "density_g_cm3": 3.46, "optical_permittivity_zz": 2.924, "gap_ev": {"r2scan": 4.717, "hse06": 5.767, "dielectric_dependent_pbe0": 7.427, "dielectric_dependent_pbe0_with_vibrations": 7.038}, "cations": {"Al": {"anions_around": 4.767, "median_bond_angstrom": 1.836}, "Y": {"anions_around": 7.8, "median_bond_angstrom": 2.342}}, "largest_force_left_ev_angstrom": 0.049, "structure_from_learned_potential": {"lattice_angstrom": [[11.019, 0.0, 0.0], [0.0, 11.019, 0.0], [0.0, 0.0, 11.019]], "sites_fractional": [["O", 0.4598, 0.6819, 0.4672], ["O", 0.9263, 0.4141, 0.7452], ["O", 0.1504, 0.1811, 0.3727], ["O", 0.4111, 0.1192, 0.3188], ["O", 0.9807, 0.0891, 0.8985], ["Al", 0.2622, 0.3618, 0.8729], ["Al", 0.7903, 0.3152, 0.7469], ["O", 0.8301, 0.1673, 0.7151], ["O", 0.7334, 0.7874, 0.2149], ["Y", 0.0817, 0.8524, 0.2583], ["O", 0.1693, 0.3896, 0.9995], ["O", 0.609, 0.0817, 0.5636], ["Al", 0.6517, 0.4422, 0.2287], ["O", 0.3096, 0.0945, 0.5467], ["Al", 0.7002, 0.2406, 0.0096], ["O", 0.7199, 0.0509, 0.3096], ["Al", 0.6024, 0.3647, 0.5994], ["O", 0.2727, 0.2661, 0.1784], ["O", 0.8928, 0.5306, 0.3762], ["Al", 0.4925, 0.5206, 0.4433], ["Al", 0.4961, 0.2673, 0.8358], ["Y", 0.2339, 0.9063, 0.6237], ["Al", 0.2201, 0.551, 0.618], ["Al", 0.7854, 0.4681, 0.0152], ["Al", 0.9497, 0.5136, 0.2125], ["O", 0.6516, 0.3876, 0.0633], ["O", 0.1853, 0.7716, 0.8426], ["O", 0.0422, 0.9772, 0.4423], ["Al", 0.3959, 0.2771, 0.2899], ["O", 0.9534, 0.7494, 0.4313], ["Y", 0.0003, 0.285, 0.9705], ["O", 0.8055, 0.319, 0.9166], ["O", 0.0923, 0.4338, 0.2568], ["Al", 0.0662, 0.118, 0.769], ["O", 0.6028, 0.7497, 0.6584], ["Al", 0.8802, 0.5698, 0.776], ["Y", 0.4167, 0.9579, 0.1758], ["O", 0.3009, 0.702, 0.6562], ["O", 0.4476, 0.0221, 0.7754], ["O", 0.7153, 0.7066, 0.4223], ["Al", 0.9882, 0.5965, 0.5112], ["Al", 0.7433, 0.0543, 0.662], ["Al", 0.5125, 0.6894, 0.9327], ["Al", 0.597, 0.7295, 0.3032], ["O", 0.1986, 0.3753, 0.5933], ["Al", 0.3015, 0.6525, 0.8231], ["O", 0.463, 0.6254, 0.7971], ["O", 0.9472, 0.696, 0.8532], ["O", 0.9137, 0.9529, 0.1961], ["O", 0.3318, 0.5147, 0.1437], ["Al", 0.3633, 0.671, 0.1319], ["O", 0.7988, 0.9362, 0.0038], ["Al", 0.6671, 0.9882, 0.443], ["Al", 0.1598, 0.1569, 0.2102], ["Al", 0.3204, 0.0562, 0.8677], ["O", 0.6281, 0.3399, 0.7584], ["O", 0.067, 0.6119, 0.6614], ["O", 0.7757, 0.5457, 0.1745], ["O", 0.5732, 0.559, 0.3098], ["O", 0.6812, 0.9695, 0.7767], ["Al", 0.0526, 0.3332, 0.657], ["Al", 0.0561, 0.7424, 0.7553], ["O", 0.3382, 0.2118, 0.8698], ["Al", 0.025, 0.1348, 0.46], ["O", 0.7987, 0.953, 0.5413], ["O", 0.3503, 0.7118, 0.9717], ["O", 0.9634, 0.6792, 0.2015], ["O", 0.5951, 0.1561, 0.9268], ["O", 0.3019, 0.3631, 0.3925], ["O", 0.845, 0.6186, 0.6232], ["Al", 0.1457, 0.4121, 0.4173], ["O", 0.2175, 0.0111, 0.2368], ["O", 0.5977, 0.5336, 0.5792], ["O", 0.5986, 0.9815, 0.1012], ["Al", 0.961, 0.0131, 0.0427], ["Al", 0.646, 0.9798, 0.9415], ["O", 0.3789, 0.5043, 0.5757], ["O", 0.2311, 0.7679, 0.1502], ["Al", 0.7471, 0.9522, 0.1733], ["O", 0.0421, 0.1685, 0.6149], ["O", 0.0315, 0.8611, 0.654], ["O", 0.939, 0.4484, 0.0663], ["O", 0.744, 0.3383, 0.3114], ["O", 0.5021, 0.3586, 0.2072], ["Al", 0.5492, 0.8821, 0.739], ["Al", 0.8373, 0.6881, 0.3164], ["O", 0.5104, 0.3548, 0.4632], ["Al", 0.7011, 0.6589, 0.5722], ["Al", 0.7933, 0.1878, 0.2739], ["Al", 0.433, 0.8355, 0.4577], ["Al", 0.85, 0.3646, 0.4403], ["O", 0.1156, 0.275, 0.8008], ["O", 0.0532, 0.8745, 0.0318], ["O", 0.1476, 0.5682, 0.4624], ["Al", 0.4747, 0.4465, 0.068], ["Al", 0.3561, 0.3419, 0.5495], ["O", 0.4486, 0.2556, 0.6604], ["O", 0.9989, 0.3902, 0.5076], ["Al", 0.2113, 0.4126, 0.1476], ["O", 0.562, 0.8361, 0.9006], ["O", 0.4602, 0.765, 0.2195], ["O", 0.0404, 0.1487, 0.1126], ["O", 0.29, 0.8931, 0.4196], ["O", 0.5616, 0.8872, 0.3799], ["Al", 0.9437, 0.8816, 0.5226], ["Al", 0.2765, 0.0596, 0.3916], ["O", 0.7719, 0.5747, 0.9004], ["O", 0.3102, 0.963, 0.9966], ["O", 0.759, 0.3499, 0.5706], ["Al", 0.4518, 0.0884, 0.6225], ["O", 0.1936, 0.024, 0.7758], ["O", 0.9016, 0.2074, 0.3908], ["Al", 0.2095, 0.8315, 0.9977], ["Al", 0.4662, 0.6409, 0.6371], ["Y", 0.8699, 0.7445, 0.0285], ["O", 0.5308, 0.5982, 0.0586], ["O", 0.7914, 0.1695, 0.1166], ["O", 0.4458, 0.9035, 0.6026], ["O", 0.4302, 0.3934, 0.925], ["O", 0.2447, 0.5054, 0.7884]]}, "structure_after_r2scan": {"lattice_angstrom": [[11.188, 0.223, -0.078], [0.223, 10.689, -0.015], [-0.078, -0.015, 11.069]], "sites_fractional": [["O", 0.4447, 0.6799, 0.4695], ["O", 0.9234, 0.41, 0.7541], ["O", 0.1455, 0.1993, 0.3771], ["O", 0.415, 0.1159, 0.3082], ["O", 0.9961, 0.0899, 0.9015], ["Al", 0.2662, 0.3625, 0.8739], ["Al", 0.791, 0.3104, 0.7491], ["O", 0.8318, 0.1559, 0.7241], ["O", 0.7356, 0.7939, 0.2187], ["Y", 0.0839, 0.8533, 0.2543], ["O", 0.1724, 0.3992, 0.997], ["O", 0.609, 0.0778, 0.5699], ["Al", 0.6505, 0.4438, 0.2282], ["O", 0.3313, 0.1392, 0.5297], ["Al", 0.7035, 0.2377, 0.0111], ["O", 0.7177, 0.0509, 0.3156], ["Al", 0.6012, 0.3562, 0.6003], ["O", 0.2723, 0.2664, 0.1774], ["O", 0.8917, 0.5277, 0.3723], ["Al", 0.4827, 0.5126, 0.4395], ["Al", 0.5011, 0.2684, 0.8352], ["Y", 0.2198, 0.8934, 0.6104], ["Al", 0.2213, 0.5442, 0.6135], ["Al", 0.78, 0.4717, 0.0163], ["Al", 0.9471, 0.513, 0.2109], ["O", 0.6512, 0.388, 0.0636], ["O", 0.1765, 0.762, 0.8491], ["O", 0.0495, 0.9734, 0.4513], ["Al", 0.4006, 0.2789, 0.2865], ["O", 0.9499, 0.7465, 0.4371], ["Y", 0.0062, 0.2991, 0.9611], ["O", 0.8077, 0.3169, 0.924], ["O", 0.0911, 0.4301, 0.2518], ["Al", 0.0727, 0.1148, 0.7689], ["O", 0.5949, 0.7475, 0.6516], ["Al", 0.8647, 0.5703, 0.7796], ["Y", 0.417, 0.9677, 0.1632], ["O", 0.2936, 0.701, 0.6565], ["O", 0.4584, 0.0241, 0.7817], ["O", 0.7135, 0.701, 0.4205], ["Al", 0.9881, 0.5858, 0.5103], ["Al", 0.7437, 0.0469, 0.6669], ["Al", 0.5145, 0.6831, 0.9299], ["Al", 0.5997, 0.7329, 0.2992], ["O", 0.1984, 0.3673, 0.5855], ["Al", 0.302, 0.6507, 0.8219], ["O", 0.4619, 0.6239, 0.7933], ["O", 0.9421, 0.6906, 0.8526], ["O", 0.9151, 0.9602, 0.1982], ["O", 0.3347, 0.5153, 0.144], ["Al", 0.3721, 0.6732, 0.1297], ["O", 0.8002, 0.9385, 0.0033], ["Al", 0.667, 0.9867, 0.4461], ["Al", 0.1519, 0.1704, 0.2115], ["Al", 0.3247, 0.0533, 0.8613], ["O", 0.6331, 0.3432, 0.7611], ["O", 0.067, 0.6041, 0.6582], ["O", 0.7722, 0.5435, 0.1741], ["O", 0.5667, 0.5594, 0.311], ["O", 0.6846, 0.9573, 0.7772], ["Al", 0.0555, 0.3376, 0.6585], ["Al", 0.0518, 0.7327, 0.7586], ["O", 0.3428, 0.2117, 0.8703], ["Al", 0.0281, 0.1369, 0.4632], ["O", 0.8, 0.951, 0.5416], ["O", 0.3533, 0.7135, 0.9684], ["O", 0.9613, 0.6817, 0.2068], ["O", 0.6023, 0.156, 0.9243], ["O", 0.3079, 0.3707, 0.3859], ["O", 0.8378, 0.6144, 0.6254], ["Al", 0.149, 0.4016, 0.4139], ["O", 0.2121, 0.0203, 0.2403], ["O", 0.5928, 0.5283, 0.5734], ["O", 0.5984, 0.9831, 0.0979], ["Al", 0.962, 0.0208, 0.0462], ["Al", 0.6468, 0.9772, 0.9395], ["O", 0.3776, 0.4944, 0.5757], ["O", 0.2347, 0.7672, 0.149], ["Al", 0.7481, 0.9636, 0.1708], ["O", 0.0414, 0.1693, 0.6174], ["O", 0.0267, 0.8603, 0.6612], ["O", 0.9384, 0.4694, 0.0555], ["O", 0.7414, 0.3396, 0.3162], ["O", 0.5066, 0.3527, 0.2046], ["Al", 0.5496, 0.8789, 0.7408], ["Al", 0.8383, 0.6936, 0.3211], ["O", 0.5107, 0.341, 0.462], ["Al", 0.6954, 0.6527, 0.5685], ["Al", 0.7931, 0.1855, 0.2805], ["Al", 0.4345, 0.84, 0.4613], ["Al", 0.8471, 0.3668, 0.444], ["O", 0.1221, 0.276, 0.7989], ["O", 0.054, 0.8749, 0.0382], ["O", 0.1455, 0.5645, 0.4583], ["Al", 0.4755, 0.4423, 0.069], ["Al", 0.3569, 0.3203, 0.5446], ["O", 0.459, 0.2579, 0.67], ["O", 0.9937, 0.3978, 0.5147], ["Al", 0.2128, 0.4199, 0.1458], ["O", 0.5637, 0.8314, 0.9012], ["O", 0.4627, 0.7738, 0.217], ["O", 0.0312, 0.1652, 0.1158], ["O", 0.2924, 0.9061, 0.4239], ["O", 0.5619, 0.8854, 0.3881], ["Al", 0.9445, 0.8817, 0.5264], ["Al", 0.2841, 0.0715, 0.387], ["O", 0.758, 0.582, 0.901], ["O", 0.3022, 0.9655, 0.9915], ["O", 0.7587, 0.343, 0.5729], ["Al", 0.4545, 0.0883, 0.6264], ["O", 0.2062, 0.0223, 0.7598], ["O", 0.9036, 0.2072, 0.393], ["Al", 0.2079, 0.8303, 0.9976], ["Al", 0.462, 0.6336, 0.6336], ["Y", 0.8739, 0.743, 0.0303], ["O", 0.5273, 0.5977, 0.0627], ["O", 0.7824, 0.1574, 0.1245], ["O", 0.434, 0.9122, 0.6059], ["O", 0.4321, 0.3955, 0.9256], ["O", 0.2485, 0.5017, 0.7837]]}, "run_times": ["r²SCAN and HSE06 on the channel in our DFT code, 2 runs (3 to 12 atoms): 8 to 30 s each on 16 vCPUs (AMD EPYC, Intel Xeon).", "melt and quench of the film with PET-MAD, 16 runs (142 atoms): 984 to 2,576 s each on 4 vCPUs (AMD EPYC, Intel Xeon).", "relaxation of the sheet on the film with PET-MAD and D3, 16 runs (178 atoms): 460 to 798 s each on 4 vCPUs (AMD EPYC, Intel Xeon).", "r²SCAN+rVV10 relaxation of the stack in our DFT code, 16 runs (178 atoms): 43 to 178 s each on 16 vCPUs (AMD EPYC, Intel Xeon).", "melt, quench and vibrations of the glass with PET-MAD, on its energy's gradient, 6 runs (120 atoms): 4,502 to 6,477 s each on 4 vCPUs (AMD EPYC).", "r²SCAN relaxation of the glass in our DFT code, 6 runs (120 atoms): 83 to 500 s each on 16 vCPUs (AMD EPYC, Intel Xeon).", "levels of the glass in our DFT code, once with HSE06 and twice with dielectric-dependent PBE0, 6 runs (120 atoms): 126 to 377 s each on 16 vCPUs (AMD EPYC, Intel Xeon)."]}